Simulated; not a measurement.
{"formula": "Zr4CoRh3", "space_group": "Pm", "property": "orbital make-up of the electronic states", "method": {"name": "r²SCAN, with Löwdin's projections of the states", "program": "our DFT code", "known_error": "In our tests on 61 crystals, our DFT code and VASP agreed within 0.05 eV on a centre and 1 point on a share nine times in ten, but another choice of orbitals often changes a share by 10 to 60% of itself, and typically moves a centre by 0.1 eV, or by 0.3 for an early metal's d and 0.7 for a metal's p."}, "notes": ["Our DFT code projects the states on free atoms' orbitals, made orthogonal by Löwdin's method, and our own script averages over energy, so counts and shares are approximate.", "A shell's centre is the mean energy of the middle 80% of its filled states, over all its element's atoms, and its marks are the means around their 10% and 90% points. Its count includes its share of the bonds, so a formally empty shell has one too.", "Energies are from the Fermi level, and states are counted down to −12 eV, or −17 for Zr 4d. A shell may have gaps between its marks, so its centre is a mean and needn't be a level. Weight in a distant band can pull a mark far out, and the centre too.", "Densities of states are of both spins, and are converged to about 5%, except beside narrow peaks and in dips. Those at the Fermi level are averaged over about 0.1 eV, so beside a steep edge they take in its tail.", "The rest of the states lies in shells that aren't named, such as most elements' outer s, or in no orbital, as between the atoms. Most metals' empty p shells aren't projected on, so their neighbours' counts and shares take in part of that weight.", "The remaining notes are on the crystal's structure and ground state.", "r²SCAN puts the magnetic metals Cr, Fe and Co too low in energy beside many of their compounds, so one that has been made can seem unstable, most of all where that element is among its competing phases.", "r²SCAN can give a metal moments that are too large, or that the real one lacks, and can choose the wrong order."], "values": {"filled_shells": {"Zr 4d": {"electrons_per_atom": 2.9, "centre_eV": -2.49, "lower_mark_eV": -4.4, "upper_mark_eV": -0.5}, "Co 3d": {"electrons_per_atom": 7.9, "centre_eV": -1.75, "lower_mark_eV": -3.2, "upper_mark_eV": -0.8}, "Rh 4d": {"electrons_per_atom": 8.3, "centre_eV": -3.02, "lower_mark_eV": -4.3, "upper_mark_eV": -1.5}}, "states_at_the_fermi_level_per_eV_per_atom": 0.49, "mean_states_per_eV_per_atom_in_ranges_from_the_fermi_level": {"−1.5 to 0 eV": 0.9, "−0.3 to 0 eV": 0.55, "0 to 0.3 eV": 0.59, "0 to 1.5 eV": 0.75}, "shares_at_the_fermi_level_percent": {"Zr 4d": 58, "Rh 4d": 13, "Co 3d": 9, "the rest": 19}, "states_at_the_fermi_level_per_eV_per_atom_of_its_element": {"Zr 4d": 0.57, "Co 3d": 0.37, "Rh 4d": 0.17}}, "structure": {"cell": {"a": 5.236, "b": 4.42, "c": 6.104, "beta": 90.94}, "sites": [["Zr", "1a", 0, 0, 0], ["Zr", "1a", 0.2324, 0, 0.5081], ["Zr", "1b", 0.5135, 0.5, 0.1462], ["Zr", "1b", 0.7228, 0.5, 0.6573], ["Co", "1a", 0.5367, 0, 0.8732], ["Rh", "1a", 0.7, 0, 0.3775], ["Rh", "1b", 0.0395, 0.5, 0.281], ["Rh", "1b", 0.2053, 0.5, 0.7839]], "relaxed_in": "r²SCAN", "starting_structure": "a calculated one from the Open Quantum Materials Database"}, "ground_state": {"method": "r²SCAN", "program": "our DFT code", "energy_above_hull_meV_per_atom": 42, "magnetic_order": "antiferromagnetic"}, "notes_on_the_results": {"notes": ["Within 1.5 eV of the Fermi level the density of states, per eV and atom and averaged over about 0.1 eV, is highest (1.48) at −1.35 eV. Within 1.5 eV of the Fermi level it is lowest (0.49) at the Fermi level."]}, "run_times": {"this_property": ["Our DFT code, r²SCAN single point with density of states, 2 runs (16 atoms, 192 k-points, 1,155-point k-mesh for the density of states, spin-polarised): 3.6 to 3.9 min each on 16 vCPUs (AMD EPYC)."]}}